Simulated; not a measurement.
{"formula": "TiAu", "space_group": "P4/nmm", "property": "relaxed structure and ground state", "method": {"name": "MS2", "program": "VASP 6.6.1", "in_general": "The crystal is relaxed with density functional theory in VASP, a plane-wave PAW code, using MS2, a meta-GGA functional, with spin. DFT starts from a learned potential's guess (PET-MAD or PET-OMat) where that lies near the starting structure, and from the starting structure too where the guess goes far. A few collinear magnetic orders are tried wherever a moment survives, and the relaxation keeps the starting symmetry unless such an order lowers it. All this is at 0 K, for perfectly ordered crystals, without zero-point energy, spin–orbit coupling, a Hubbard U or long-range dispersion forces. VASP gives the energies, forces and stresses, and our own optimiser moves the atoms and the cell, with the stress corrected for the finite cutoff. In our tests, runs on one structure settled in states up to 0.17 eV per atom apart, and volumes were up to 8% too small."}, "structure": {"origin_choice": 2, "cell": {"a": 3.307, "c": 6.044}, "sites": [["Ti", "2c", 0.25, 0.25, 0.1368], ["Au", "2c", 0.25, 0.25, 0.6368]], "relaxed_in": "MS2", "starting_structure": "a calculated one from the Materials Project", "before_relaxation": {"space_group": "P4/nmm", "origin_choice": 2, "cell": {"a": 3.322, "c": 6.103}, "sites": [["Ti", "2c", 0.25, 0.25, 0.1355], ["Au", "2c", 0.25, 0.25, 0.6397]]}}, "values": {"volume_Å3_per_atom": 16.52, "density_g_per_cm3": 12.3, "formation_energy_eV_per_atom": -0.486, "band_gap_eV": 0.0, "magnetic_order": "none"}, "notes_on_the_results": {"notes": ["Relaxed TiAu: space group P4/nmm, 4 atoms in the primitive cell, 16.52 Å³ per atom, 12.30 g/cm³", "Neighbours: Ti has 6 Au (4 at 2.71 and 2 at 3.02 Å) and 8 Ti (4 at 2.86 and 4 at 3.31 Å). Au has 6 Ti (4 at 2.71 and 2 at 3.02 Å) and 4 Au at 2.86 Å.", "Formation energy: −0.486 eV per atom, from hcp Ti (space group P6_3/mmc) and fcc Au (space group Fm-3m).", "Magnetism: no moments. No lower state came from starting with parallel spins.", "Band gap (MS2): none, so it is a metal. The density of states at the Fermi level, averaged over about 0.1 eV, is 0.52 per eV per atom."]}, "run_times": {"this_calculation": ["VASP, MS2 single point, 3 runs (4 atoms, light settings): from 44 s (384 k-points) to 1.9 min (384 k-points, spin-polarised) on 4 vCPUs (AMD EPYC), summing to 3.5 min.", "The learned potential PET-OMat, finite-difference Hessian to precondition DFT's relaxation, 2 runs (4 atoms): 8 to 10 s each on 4 vCPUs.", "VASP, MS2 relaxation (4 atoms, 294 k-points, 4 steps): 3.2 min on 4 vCPUs (AMD EPYC).", "VASP, MS2 relaxation (4 atoms, 1,536 k-points, 3 steps): 2.4 min on 16 vCPUs (Intel Xeon).", "VASP, MS2 single point with band energies (4 atoms, 648 k-points, bands at 165 k-points): 3.4 min on 4 vCPUs (AMD EPYC).", "Together these used 80 vCPU-minutes."]}}